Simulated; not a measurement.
{"formula": "RbAgMoO4", "space_group": "P2_1/m", "property": "spin–orbit splittings at the band edges", "method": {"name": "r²SCAN with spin–orbit coupling", "program": "dft", "known_error": "In our tests on 11 semiconductors with no atom heavier than tellurium, r²SCAN's split-off energies were typically 5% under the measured ones (in Carrier and Wei, arXiv:cond-mat/0403409), while its gaps are usually too narrow, and its spin splittings have had only one test against measurement (Sakano et al., arXiv:1205.3005)."}, "notes": ["The bands, and so the gap, were made self-consistent with spin–orbit coupling, with no atom moved.", "The crystal has an inversion, which with time reversal keeps every level twofold, so no band's spins are split.", "Coordinates of k are in the reciprocal axes of the conventional cell.", "The remaining notes are on the crystal's structure and ground state.", "r²SCAN puts Cu's and Ag's filled d levels too high, so such a compound's gap is typically 0.8 to 1.5 eV too narrow, and can close."], "structure": {"cell": {"a": 6.227, "b": 6.648, "c": 6.965, "beta": 110.16}, "sites": [["Rb", "2e", 0.2219, 0.25, 0.4994], ["Ag", "2e", 0.4402, 0.25, 0.0839], ["Mo", "2e", 0.8031, 0.25, 0.877], ["O", "2e", 0.0796, 0.25, 0.8572], ["O", "2e", 0.817, 0.25, 0.1371], ["O", "4f", 0.3511, 0.5369, 0.2514]], "relaxed_in": "r²SCAN", "starting_structure": "a calculated one from the Alexandria database"}, "values": {"r²SCAN_gap_without_the_coupling_eV": 3.07, "r²SCAN_gap_with_the_coupling_eV": 3.04, "valence_top_at": "near k = (0, 0.08, 0.5)", "conduction_bottom_at": "near k = (0.29, 0, 0)", "valence_spin_splitting_meV": 0, "valence_spin_splitting_coefficient_α_eV_Å": 0, "conduction_spin_splitting_meV": 0, "conduction_spin_splitting_coefficient_α_eV_Å": 0}, "ground_state": {"method": "r²SCAN", "program": "dft", "energy_above_hull_meV_per_atom": 33, "magnetic_order": "none"}, "notes_on_the_results": {"notes": ["Without the coupling, neither edge is a threefold level that lies clear of the other bands, so no split-off energy is given."]}, "run_times": {"this_property": ["r²SCAN+SOC single point with band energies (14 atoms, 36 k-points, with a search for the band edges over many further k-points): 19 s on 16 vCPUs (Intel Xeon)."]}}